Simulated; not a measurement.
{"formula": "CsPbScF6", "space_group": "P312", "property": "refractive index and optical absorption", "method": {"name": "r²SCAN by independent particles, moved to HSE06's gap, without excitons, local fields, phonons or spin–orbit coupling", "program": "dft", "known_error": "In our tests on 54 crystals with direct gaps over 1.2 eV, it missed the refractive index measured below the gap by 3% on average, while Abbe numbers were about a quarter too high, and absorption near the edge was often only half the measured."}, "notes": ["If p, d or f levels of Pb form a band edge, spin–orbit coupling mixes them, which can brighten a weak or forbidden transition, though not one that parity forbids, and can shrink the spread between polarisations.", "The onsets share the error of HSE06's gap. In our tests on ten halides of Tl or Pb, HSE06 without spin–orbit coupling missed the measured gap by 0.3 eV on average, either way.", "In our tests on five halides of Tl or Pb, HSE06's gap with the coupling was 0.4 to 1.0 eV narrower than the measured one.", "Coordinates of k are in the reciprocal axes of the conventional cell.", "The remaining notes are on the crystal's structure and ground state.", "The gap of a halide in r²SCAN is typically 25 to 35% too narrow, by our tests.", "With spin–orbit coupling a gap in r²SCAN is usually too narrow, so it needn't be nearer the real one than the gap without."], "caution": "Some of these results are doubtful; see the notes after them.", "values": {"refractive_index_at_long_wavelengths": 1.51, "electronic_permittivity": 2.28, "refractive_index_at_589_nm": 1.52, "refractive_index_at_589_nm_by_polarisation": {"across c": 1.54, "along c": 1.5}, "birefringence_at_long_wavelengths": 0.033, "birefringence_at_589_nm": 0.034, "abbe_number": 47, "onset_of_direct_absorption_at_1_per_μm_eV": 6.43, "onset_above_band_gap_eV": 0.28, "onset_of_direct_absorption_at_10_per_μm_eV": 6.43, "direct_absorption_at_589_nm_per_μm": 0, "efficiency_of_an_ideal_solar_cell_0.5_μm_thick_by_direct_absorption_percent": 0.0}, "structure": {"cell": {"a": 6.177, "c": 6.043}, "sites": [["Cs", "1a", 0, 0, 0], ["Pb", "1d", "1/3", "2/3", 0.5], ["Sc", "1f", "2/3", "1/3", 0.5], ["F", "6l", 0.4079, 0.0499, 0.3119]], "relaxed_in": "r²SCAN", "starting_structure": "a calculated one from the Alexandria database"}, "ground_state": {"method": "r²SCAN", "program": "dft", "energy_above_hull_meV_per_atom": 63, "magnetic_order": "none"}, "notes_on_the_results": {"notes": ["Every transition is moved up by 0.91 eV, which makes the least direct gap 6.43 eV, as in HSE06. The band gap in HSE06 is 6.15 eV, and without phonons nothing is absorbed between the two.", "The transition across r²SCAN's least direct gap, at a point near k = (0.31, 0, 0.5), is weak: its Kane energy 2|p|²/m is 0.90 eV, as a mean over polarisations (0.01 across c and 2.7 along c). The first transition at that point whose mean Kane energy is 1 eV or more lies 1.05 eV higher. But absorption is strong just above that gap, so the transition across the least direct gap doesn't describe the edge.", "Some polarisation reaches 1 per μm at 6.43 eV, and at 6.91 eV all of them do, a spread of 0.48 eV. By axis, it is first reached at 6.91 eV across c and 6.43 eV along c.", "Up to 13 eV, the mean ε₂, smoothed by 0.1 eV, has 5 peaks, of which the lowest in energy and the most prominent are 2.7 at 7.4 eV, 2.0 at 8.2 eV, 3.6 at 9.3 eV and 2.0 at 12.2 eV.", "Spin–orbit coupling, which is left out, narrows the least direct gap by 0.53 eV, and may move the onsets by as much."]}, "run_times": {"this_property": ["HSE06 single point with band energies (9 atoms, 3×3×3 k-mesh, bands at 6 k-points): 27 s on 16 vCPUs (Intel Xeon).", "r²SCAN single point with independent-particle optics (9 atoms, 96 k-points, 84 bands, k·p interpolation between the k-points): 44 s on 4 vCPUs (Intel Xeon).", "r²SCAN single point with independent-particle optics (9 atoms, 96 k-points, 1 k-point for the optics, 30 empty bands): 16 s on 4 vCPUs (Intel Xeon).", "Together these used 11 vCPU-minutes."]}}